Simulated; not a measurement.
{"property": "capture of carriers at a defect's level", "host": "monoclinic HfO₂", "formula": "HfO2", "space_group": "P2_1/c", "defect": "Mg on a site of Hf next to an interstitial F", "symbol": "Mg_Hf–F_i", "level": "(-2/-3)", "series": ["Capture at the levels of Mg_Hf–F_i in monoclinic HfO₂", "Capture at the (-2/-3) level of Mg_Hf in monoclinic HfO₂, alone and with a neighbouring defect", "Capture at the (-2/-3) level of F_i in monoclinic HfO₂, alone and with a neighbouring defect"], "method": "Every value is calculated by DFT, and not measured, in our plane-wave PAW DFT code. Each is under its method's name: the screened hybrid HSE06; DD-r²SCAN, which is r²SCAN with a share of 1/ε∞ = 0.22 of unscreened exact exchange; the middle-range hybrid HISS; or plain r²SCAN, whose gap is too narrow. The cell has 144 sites, on r²SCAN's lattice, with one mean-value k-point and smooth cutoffs centred on 510 eV (HSE06 and HISS) and 570 eV (DD-r²SCAN and r²SCAN). Each charge's start came from a search of many sites, shapes and spins in r²SCAN and HSE06, on an earlier build. HSE06 relaxed those starts. To find two states that a downhill path joins, one charge's structure is then given the other charge and relaxed. Each method relaxed both states at those spins, and followed each along the line through the minima, with closed shells kept unpolarised. Lower electronic states were searched for at both minima's structures, and not at the other points. The points take a looser SCF tolerance than the default, which moved a test's energy by under 0.2 meV. Where the carrier leaves its orbital on the defect, the difference of the two curves is extended as a straight line. Levels have Kumagai and Oba's correction (Phys. Rev. B 89, 195205), and count from that method's own band edges. The ions beyond the cell are added, as a second vibration that a point charge displaces, to the relaxation energies, Huang–Rhys factors, light, barriers and cross-sections. Cross-sections follow Alkauskas, Yan and Van de Walle (Phys. Rev. B 90, 075202), on each method's anharmonic curves. All take HSE06's electron–phonon coupling with the bands within 26 meV of the edge, uncorrected for the cell's charge, and a point charge's Sommerfeld factor at HSE06's harmonic mean mass. That analysis is by our own code. There is no spin–orbit coupling, dispersion term, vibrational entropy or narrowing of the gap by vibrations.", "lab_check": {"result": "This kind missed most of the marks that were set before it was compared with measurements. Only its levels passed. The figures are HSE06's, mostly for Si, Ge and GaN, and no gate oxide or silicon nitride was checked.", "levels": "Passed in HSE06 and DD-r²SCAN, and missed in the other two. 55 of 57 were found, and missed by 0.13 eV on average (10% of the gap), and by up to 0.67. DD-r²SCAN's missed by 0.13, HISS's by 0.18 and r²SCAN's by 0.28. Differences within a host missed by 0.14 eV, which is 90% of their mean size, though those over 0.2 eV had the right sign in 93% of pairs. The only three in oxides (Ga₂O₃ and ZnO) were all about 0.4 eV too shallow (34 to 71% of their depth). HSE06's gaps of GaN and AlN are 8% too narrow, and the other hybrids' 5 to 16% too wide. Oxides' gaps may be further off.", "relaxation_energies": "Missed. 20 were too large by 0.17 eV on average (53% of the measured mean), as an offset and not a factor, and the other hybrids' were larger still. In GaN about 0.07 eV of that comes from how the measured ones are defined. Changes within a host were good to 28%, and those over 0.1 eV had the right sign in 96% of pairs. Ten phonon energies were 37% too low, largely as they leave out the ions beyond the cell.", "light": "Missed. All 16 energies were too low, by 0.45 eV on average (17%; DD-r²SCAN's missed by 12% and HISS's by 11%) and by up to 1.3 in ZnO, though changes over 0.2 eV within a host all had the right sign. Ten widths in GaN were within 11% on average, but their order was unreliable.", "cross_sections": "Missed badly. 30 of 44 got a value. The 16 that release under three times their relaxation energy were off by a median factor of 10, and by up to 10⁵. The other 14 were off by a median factor of about 6,000, and by up to 10¹⁰ or more, nearly all too low, as were all 7 at attractive centres.", "barriers": "Missed. The cross-sections' own had a value for only 11, which missed by 0.02 eV on average, or as much as their size. Of the 16 classical barriers on the curves, 8 were under 0.1 eV, and the rest were 0.12 to 2.3 eV. So a high barrier or a small cross-section here doesn't show that the real capture is slow."}, "known_error": "A random sample, of 69 levels of 25 defects, was repeated in HSE06 in a cell about twice as large, at one k-point. In gaps over 2 eV the levels moved by 0.3% of the gap on average, the relaxation energies by 1.5% of their mean and the barriers by 5% of theirs. In narrower gaps those were 1.3%, 7% and 27%, the last mostly in a few cases. Cross-sections typically moved under twofold, but at worst by over 10⁵ (in Ge). By the later, fuller set of those repeats, about one in nine distances between the minima, and one in seven Huang–Rhys factors, moved by 10% or more. Searching 26 crossings in all coordinates changed their barriers by about 20% of their mean, and lowered 5 by over 0.1 eV. In a small cell, VASP's HSE06 repeated 172 sums of the two relaxation energies to 0.3% of their mean in the wider gaps, and to 0.5% in the narrower. In one more it ended in another electronic state, and was 55% higher. A barrier that rests on an extended curve is rough. Searching 61 defects again, with three times the random moves, found a lower state at 7 of their 183 stable charges (4%).", "definitions": "Q is the mass-weighted distance along the straight line from the higher charge's minimum (x = 0) to the lower's (x = 1). A charge's relaxation energy is its energy at the other's structure above its own minimum. Its phonon energy is from the cell's curvature along Q about that minimum, and its Huang–Rhys factor counts the phonons in its relaxation. A barrier on the curves is the least classical energy at which the two states meet, with the carrier at its band's edge. Tunnelling or a crossing off the line can make a real activation energy far lower, and a repulsive centre's field adds to it. Marcus's is (released − λ)²/4λ, for the mean relaxation energy λ, where the two are within twofold. A capture is inverted if it releases more than the final charge's relaxation energy. Light's energies are vertical ones, between the level and that band's edge. They're given where they lie in the gap and both charges keep the carrier on the defect, and don't show that it glows. A width is at half height, for a Gaussian. It takes one vibration along the line for all those in the cell, and so is narrower than they would give wherever soft and stiff ones both take part. A cross-section is for direct capture by many phonons alone, into one final structure, and is the coefficient over √(3kT/m), with the density-of-states mass. It leaves out capture through excited or hydrogen-like states, other vibrations, Auger capture and light, so a real one can be far larger. The carrier is taken to be in its band, though many oxides trap holes by themselves. A host's atom between the sites, with an empty site beside it, has sometimes just swung aside by about 1 Å, with its bonds whole. A small v is a vacancy.", "notes_with_values_in_HSE06_unless_they_name_another_method": ["In this host HSE06 traps a hole with no defect, about 0.11 eV from its band's edge. So a defect binds one only by as much as its level is deeper than that.", "Some of these results are doubtful; see the notes after them."], "band_gap_eV": {"HSE06": 5.72, "DD-r²SCAN": 6.58, "HISS": 6.58, "r²SCAN": 4.59}, "level_above_valence_band_eV": {"HSE06": 2.02, "DD-r²SCAN": 2.48, "HISS": 2.53, "r²SCAN": 1.3}, "distance_between_the_minima_u½Å": {"HSE06": 3.93, "DD-r²SCAN": 4.0, "HISS": 4.05, "r²SCAN": 3.72}, "longest_move_of_an_atom_Å": {"HSE06": 0.26, "DD-r²SCAN": 0.26, "HISS": 0.25, "r²SCAN": 0.26}, "part_of_each_relaxation_energy_from_ions_beyond_the_cell_eV": 0.28, "states": [{"charge": -2, "net_spin_μB": 1, "structure_in_HSE06": "One O lies between the sites, with 5 O at 2.07 to 2.65 Å, 3 Hf at 2.20 to 2.31 Å and 1 F at 2.32 Å. One Mg lies on a 7-fold site of Hf, with 6 O at 2.02 to 2.41 Å and 1 F at 2.43 Å. One F lies 0.94 Å from a 3-fold site of O, with 2 Hf at 2.14 to 2.20 Å, 6 O at 2.32 to 2.68 Å and 1 Mg at 2.43 Å.", "relaxation_is_a_rough_one_from_an_extended_curve_in": "r²SCAN", "relaxation_energy_eV": {"HSE06": 1.46, "DD-r²SCAN": 1.55, "HISS": 1.66, "r²SCAN": 1.17}, "phonon_energy_meV": {"HSE06": 27, "DD-r²SCAN": 27, "HISS": 27, "r²SCAN": 26}, "Huang_Rhys_factor": {"HSE06": 48.0, "DD-r²SCAN": 51.0, "HISS": 54.0, "r²SCAN": 38.0}}, {"charge": -3, "net_spin_μB": 0, "structure_in_HSE06": "One O lies between the sites, with 3 Hf at 2.05 to 2.30 Å, 1 F at 2.34 Å and 4 O at 2.42 to 2.64 Å. One Mg lies on a 7-fold site of Hf, with 6 O at 2.02 to 2.40 Å and 1 F at 2.57 Å. One F lies between the sites, with 3 Hf at 2.14 to 2.56 Å, 5 O at 2.34 to 2.77 Å and 1 Mg at 2.57 Å. A 3-fold site of O is empty, 1.30 Å from the O, 2.32 Å from the Mg and 1.16 Å from the F.", "relaxation_energy_eV": {"HSE06": 1.83, "DD-r²SCAN": 1.87, "HISS": 1.94, "r²SCAN": 1.64}, "phonon_energy_meV": {"HSE06": 29, "DD-r²SCAN": 29, "HISS": 30, "r²SCAN": 29}, "Huang_Rhys_factor": {"HSE06": 56.0, "DD-r²SCAN": 57.0, "HISS": 59.0, "r²SCAN": 50.0}}], "electron_capture": {"reaction": "Mg_Hf–F_i(-2) + e⁻ → Mg_Hf–F_i(-3)", "centre": "repulsive", "energy_released_eV": {"HSE06": 3.7, "DD-r²SCAN": 4.1, "HISS": 4.04, "r²SCAN": 3.28}, "Marcus's_barrier_eV": {"HSE06": 0.64, "DD-r²SCAN": 0.83, "HISS": 0.7, "r²SCAN": 0.63}, "emitted_light_eV": {"HSE06": 1.87, "DD-r²SCAN": 2.23, "HISS": 2.11, "r²SCAN": 1.65}, "its_width_at_0_K_eV": {"HSE06": 0.63, "DD-r²SCAN": 0.63, "HISS": 0.64, "r²SCAN": 0.61}, "absorbed_light_that_frees_the_carrier_eV": {"HSE06": 5.16, "DD-r²SCAN": 5.65, "HISS": 5.7}, "direct_multiphonon_cross_section_at_300_K_cm²": {"HSE06": 1.2e-24, "DD-r²SCAN": "under 1e-24", "HISS": "under 1e-24", "r²SCAN": 6.8e-24}, "in_HSE06": {"coupling_eV_per_u½Å": 0.0047, "coupling_taken_at": "Mg_Hf–F_i(-3)", "Sommerfeld_factor_at_300_K": 0.00016, "coefficient_at_300_K_cm³_per_s": 1.1e-17, "cross_section_cm²": {"150 K": "under 1e-24", "450 K": 5.9e-23}}}, "hole_capture": {"reaction": "Mg_Hf–F_i(-3) + h⁺ → Mg_Hf–F_i(-2)", "centre": "attractive", "energy_released_eV": {"HSE06": 2.02, "DD-r²SCAN": 2.48, "HISS": 2.53, "r²SCAN": 1.3}, "barrier_rests_on_an_extended_curve_in": "HSE06, DD-r²SCAN, HISS and r²SCAN", "barrier_on_the_curves_eV": {"HSE06": 0.08, "r²SCAN": 0.0}, "Marcus's_barrier_eV": {"HSE06": 0.02, "DD-r²SCAN": 0.09, "HISS": 0.08, "r²SCAN": 0.0}, "emitted_light_eV": {"HSE06": 0.56, "DD-r²SCAN": 0.93, "HISS": 0.87}, "its_width_at_0_K_eV": {"DD-r²SCAN": 0.52, "HISS": 0.55}, "absorbed_light_that_frees_the_carrier_eV": {"HSE06": 3.85, "DD-r²SCAN": 4.35, "HISS": 4.47, "r²SCAN": 2.94}, "doubts_on_the_cross_section": "With the coupling at Mg_Hf–F_i(-3) instead, HSE06 gives 2.2e-16 cm². An attractive centre often captures much faster through its hydrogen-like states. A value over 1.4e-14 cm² passes what s-wave scattering allows at 300 K, so it only shows that the capture is very fast.", "direct_multiphonon_cross_section_at_300_K_cm²": {"HSE06": 3e-15, "DD-r²SCAN": 1.7e-16, "HISS": 4.4e-16, "r²SCAN": 1.9e-14}, "its_range_among_the_hybrids_in_decades": 1.2, "in_HSE06": {"coupling_eV_per_u½Å": 0.0029, "coupling_taken_at": "Mg_Hf–F_i(-2)", "Sommerfeld_factor_at_300_K": 45.0, "coefficient_at_300_K_cm³_per_s": 2e-08, "cross_section_cm²": {"150 K": 3.6e-15, "450 K": 3e-15}, "its_activation_energy_near_300_K_eV": 0.0}}, "agreement_between_methods": {"the_level_lies": {"in the gap's lower half": "HSE06, DD-r²SCAN, HISS and r²SCAN"}, "the_lower_barrier_on_the_curves_is": {"the hole's": "HSE06, DD-r²SCAN, HISS and r²SCAN"}, "the_electron's_capture_is": {"inverted": "HSE06, DD-r²SCAN, HISS and r²SCAN"}, "the_hole's_capture_is": {"inverted": "HSE06, DD-r²SCAN, HISS and r²SCAN"}, "range_of_λ_among_the_hybrids_as_percent_of_its_mean": 9}, "atoms_in_HSE06": {"orbital_that_takes_the_carrier": "By Löwdin's projections at x = 0.5 and one k-point, which can make like atoms differ, it has 53% on O1 (mostly p) and 29% on O5 (mostly p), and 2% on the half of the atoms that is furthest from the defect.", "bonds_and_near_distances_that_change_most_Å_from_-2_to_-3": ["O1–O5 2.07 → 2.42", "Hf3–O1 2.312 → 2.045", "O10–Hf3 2.232 → 2.465", "Hf4–F1 2.784 → 2.556", "Mg1–F1 2.432 → 2.569", "Hf1–O1 2.208 → 2.092", "Hf2–O1 2.195 → 2.304"], "columns": "atom | place at x = 0, in Å from the defect's middle | move to x = 1, in Å | moments at x = 0 and 1, in μB | Bader charges likewise", "nearest_atoms": ["F1 | -0.66 0.84 0.07 | -0.09 0.19 0.07 | 0.00 0.00 | -0.82 -0.82", "O1 | 0.15 -0.32 -1.77 | 0.03 -0.02 0.26 | 0.59 0.00 | -0.97 -1.35", "Mg1 | 0.51 -0.53 1.71 | 0.02 -0.01 0.01 | 0.00 0.00 | 1.77 1.77", "O2 | -1.15 -1.54 1.15 | 0.01 0.02 -0.01 | 0.00 0.00 | -1.39 -1.40", "O3 | -0.69 0.94 2.45 | 0.01 -0.04 0.04 | 0.00 0.00 | -1.37 -1.37", "O4 | 1.21 -1.99 3.00 | 0.01 0.00 0.01 | 0.00 0.00 | -1.44 -1.45", "O5 | 0.30 1.23 -3.15 | 0.06 0.10 -0.10 | 0.33 0.00 | -1.16 -1.35", "Hf1 | 0.94 1.64 -1.12 | -0.06 -0.04 -0.02 | 0.00 0.00 | 2.78 2.77", "Hf2 | 1.33 -0.54 -3.62 | -0.07 0.06 0.07 | 0.00 0.00 | 2.77 2.76", "O6 | 1.97 0.58 0.50 | 0.00 -0.01 0.03 | 0.00 0.00 | -1.45 -1.46", "Hf3 | -1.80 -0.89 -0.67 | 0.16 0.05 -0.05 | 0.01 0.00 | 2.79 2.76", "O7 | 1.73 0.59 3.25 | 0.01 0.00 0.02 | 0.00 0.00 | -1.43 -1.43", "O8 | 1.65 -2.12 0.31 | 0.00 -0.02 0.02 | 0.00 0.00 | -1.41 -1.40", "O9 | -0.82 -2.56 -1.32 | -0.05 -0.09 0.01 | 0.03 0.00 | -1.34 -1.35", "Hf4 | -2.28 2.03 1.99 | 0.03 -0.03 -0.03 | 0.00 0.00 | 2.76 2.77", "O10 | -3.47 -2.01 0.29 | -0.04 -0.03 0.05 | 0.00 0.00 | -1.41 -1.42"]}, "curves_in_HSE06": {"columns": "x | Q in u½Å | the cell's energy in eV above its own minimum, of Mg_Hf–F_i(-2) | of Mg_Hf–F_i(-3). Brackets mark a point that the curve leaves out, as one charge's electrons are changing their state there or before it, and a dash one that wasn't obtained.", "points": ["-1.28 | -5.04 | 2.620 | (7.457)", "-0.97 | -3.81 | 1.422 | (5.953)", "-0.66 | -2.58 | 0.618 | 4.265", "-0.33 | -1.31 | 0.152 | 2.752", "0.00 | 0.00 | 0.000 | 1.545", "0.25 | 0.98 | 0.080 | 0.869", "0.50 | 1.96 | 0.313 | 0.388", "0.75 | 2.95 | 0.687 | 0.098", "1.00 | 3.93 | 1.180 | 0.000", "1.30 | 5.11 | (1.671) | 0.145", "1.61 | 6.32 | – | 0.609", "1.91 | 7.52 | – | 1.412", "2.23 | 8.74 | – | 2.614"]}, "host_crystal": {"primitive_cell_Å": ["5.1136 0.0000 -0.0068", "0.0000 5.1816 0.0000", "-0.8647 0.0000 5.2237"], "supercell_matrix": [[-1, 2, -1], [1, 2, 1], [2, -1, -1]], "nearest_image_Å": 12.4, "means_over_directions_in_r²SCAN": {"optical_permittivity": 4.55, "static_permittivity": 17.6, "mean_longitudinal_optical_phonon_meV": 83}, "masses_of_one_band_and_valley_in_HSE06": {"electron": {"density_of_states": 1.6, "harmonic_mean": 1.3}, "hole": {"density_of_states": 3.1, "harmonic_mean": 2.7}}}, "notes_on_the_results": {"notes_with_values_in_HSE06_unless_they_name_another_method": ["Mg_Hf–F_i(-2) is never the lowest charge (a negative U), by at least 0.16 eV: -1 and -3 are equal at 2.18 eV from the valence band's edge.", "In the search for starts this pair at -3 lay above its separated parts at every Fermi level, so there it isn't bound, and would last only while they can't move."]}, "run_times": ["HSE06 relaxation and search for lower electronic states in our DFT code, 3 runs (145 atoms): 32 to 48 s each on one H100.", "HSE06 in our DFT code: both charges' relaxations, the points of both curves, and the searches for lower electronic states (145 atoms): 232 s on one H100.", "HSE06 relaxation of the perfect supercell, and band edges in the primitive cell, in our DFT code (144 atoms): 19 s on one H200.", "HSE06 electron–phonon couplings with the band edges in our DFT code (145 atoms): 168 s on one H100.", "DD-r²SCAN in our DFT code: both charges' relaxations, the points of both curves, and the searches for lower electronic states (145 atoms): 300 s on one H100.", "DD-r²SCAN relaxation of the perfect supercell, and band edges in the primitive cell, in our DFT code (144 atoms): 26 s on one H200.", "HISS in our DFT code: both charges' relaxations, the points of both curves, and the searches for lower electronic states (145 atoms): 286 s on one H100.", "HISS relaxation of the perfect supercell, and band edges in the primitive cell, in our DFT code (144 atoms): 49 s on one H200.", "r²SCAN in our DFT code: both charges' relaxations, the points of both curves, and the searches for lower electronic states (145 atoms): 1,173 s on 32 vCPUs (Intel Xeon 6975P-C).", "r²SCAN relaxation of the perfect supercell, and band edges in the primitive cell, in our DFT code (144 atoms): 21 s on 32 vCPUs (AMD EPYC)."]}